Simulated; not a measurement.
{"formula": "K2AcPuSe4", "space_group": "P2/m", "property": "Bader charges", "method": {"name": "r²SCAN+rVV10, with Bader's analysis of the density", "program": "our DFT code", "known_error": "In our tests on over 100 crystals, our DFT code's and VASP's mean charges of an element differed by 0.01 e in the median, and by about 0.3 e at most, in perchlorates, where our DFT code's match a calculation with all the electrons."}, "notes": ["A Bader charge is not an oxidation state: in a salt it's usually smaller, and in an alloy it also counts how the atoms share the space.", "Our own script averages the atoms' charges, and gives any maximum of the density on a bond between two like atoms of a non-metal or metalloid to those atoms.", "The values leave out spin–orbit coupling.", "The remaining notes are on the crystal's structure and ground state.", "A partly filled 5f shell has several states in r²SCAN, and a calculation can end in one that is up to 0.1 eV per atom above the lowest, with another gap and another ranking of the magnetic orders.", "r²SCAN puts the filled 5f levels of plutonium too high and the empty ones too low, so the real gap may be much wider than r²SCAN's.", "With spin–orbit coupling a gap in r²SCAN+rVV10 is usually too narrow, so it needn't be nearer the real one than the gap without.", "r²SCAN+rVV10 can choose the wrong magnetic order, or give one to a crystal that really has none."], "caution": "The crystal's structure or ground state is in some doubt; see the notes after the results.", "values": {"mean_charges_e": {"K": 0.8, "Ac": 1.99, "Pu": 1.76, "Se": -1.34}, "mean_basin_volumes_Å3": {"K": 21.9, "Ac": 25.7, "Pu": 22.4, "Se": 41.1}}, "structure": {"cell": {"a": 7.646, "b": 4.444, "c": 7.967, "beta": 108.78}, "sites": [["K", "1a", 0, 0, 0], ["K", "1e", 0.5, 0.5, 0], ["Ac", "1f", 0, 0.5, 0.5], ["Pu", "1g", 0.5, 0, 0.5], ["Se", "2m", 0.2526, 0, 0.7199], ["Se", "2n", 0.2754, 0.5, 0.2878]], "relaxed_in": "r²SCAN+rVV10", "starting_structure": "a calculated one from the Alexandria database"}, "ground_state": {"method": "r²SCAN+rVV10", "program": "our DFT code", "energy_above_hull_meV_per_atom": 12, "magnetic_order": "ferromagnetic", "kind_of_order_is_decided_in_this_method": false}, "notes_on_the_results": {"notes": ["The remaining notes are on the crystal's structure and ground state.", "The ground state's moments on plutonium are the spins alone, without the orbital moments that spin–orbit coupling brings. The real moments on plutonium, and their order, may be quite different, or they may vanish.", "The magnetic order is undecided, since the lowest states are too close to rank with confidence."]}, "run_times": {"this_property": ["Our DFT code, r²SCAN+rVV10 single point with Bader charges (8 atoms, 192 k-points, spin-polarised): 63 s on 16 vCPUs (Intel Xeon)."]}}